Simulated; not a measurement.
{"formula": "ErCuGe", "space_group": "P6_3mc", "property": "orbital make-up of the electronic states", "method": {"name": "r²SCAN, with Löwdin's projections of the states", "program": "our DFT code", "known_error": "In our tests on 61 crystals, our DFT code and VASP agreed within 0.05 eV on a centre and 1 point on a share nine times in ten, but another choice of orbitals often changes a share by 10 to 60% of itself, and typically moves a centre by 0.1 eV, or by 0.3 for an early metal's d and 0.7 for a metal's p."}, "notes": ["Our DFT code projects the states on free atoms' orbitals, made orthogonal by Löwdin's method, and our own script averages over energy, so counts and shares are approximate.", "A shell's centre is the mean energy of the middle 80% of its filled states, over all its element's atoms, and its marks are the means around their 10% and 90% points. Its count includes its share of the bonds, so a formally empty shell has one too.", "Energies are from the Fermi level, and states are counted down to −12 eV, or −17 for Er 5d, Ge 4s and Ge 4p. A shell may have gaps between its marks, so its centre is a mean and needn't be a level. Weight in a distant band can pull a mark far out, and the centre too.", "Densities of states are of both spins, and are converged to about 5%, except beside narrow peaks and in dips. Those at the Fermi level are averaged over about 0.1 eV, so beside a steep edge they take in its tail.", "The rest of the states lies in shells that aren't named, such as most elements' outer s, or in no orbital, as between the atoms. Most metals' empty p shells aren't projected on, so their neighbours' counts and shares take in part of that weight.", "The d shell of Er is wide enough to take in part of the neighbours' states, so its weight in the filled states and at the Fermi level can be too high.", "The remaining notes are on the crystal's structure and ground state.", "Er is calculated as trivalent, with its 4f electrons held in the core, so their moment and levels are left out. Its PAW file is pslibrary's, regenerated with an added f projector that was set by agreement with VASP."], "caution": "The crystal's structure or ground state is in some doubt; see the notes after the results.", "structure": {"cell": {"a": 4.21, "c": 7.103}, "sites": [["Er", "2a", 0, 0, 0], ["Cu", "2b", "1/3", "2/3", 0.2109], ["Ge", "2b", "1/3", "2/3", 0.7762]], "relaxed_in": "r²SCAN", "starting_structure": "a calculated one from the Materials Project"}, "values": {"filled_shells": {"Er 5d": {"electrons_per_atom": 2.2, "centre_eV": -3.17, "lower_mark_eV": -8.0, "upper_mark_eV": -1.0}, "Cu 3d": {"electrons_per_atom": 9.7, "centre_eV": -3.73, "lower_mark_eV": -4.4, "upper_mark_eV": -2.7}, "Ge 4s": {"electrons_per_atom": 1.4, "centre_eV": -9.29, "lower_mark_eV": -10.2, "upper_mark_eV": -5.4}, "Ge 4p": {"electrons_per_atom": 3.4, "centre_eV": -3.06, "lower_mark_eV": -5.4, "upper_mark_eV": -1.2}}, "states_at_the_fermi_level_per_eV_per_atom": 0.12, "mean_states_per_eV_per_atom_in_ranges_from_the_fermi_level": {"−1.5 to 0 eV": 0.34, "−0.3 to 0 eV": 0.079, "0 to 0.3 eV": 0.2, "0 to 1.5 eV": 0.42}, "shares_at_the_fermi_level_percent": {"Er 5d": 58, "Ge 4p": 19, "Cu 3d": 13, "Ge 4s": 1, "the rest": 9}, "states_at_the_fermi_level_per_eV_per_atom_of_its_element": {"Er 5d": 0.21, "Cu 3d": 0.048, "Ge 4s": 0.003, "Ge 4p": 0.069}}, "ground_state": {"method": "r²SCAN", "program": "our DFT code", "energy_above_hull_meV_per_atom": 0, "magnetic_order_without_4f_moments": "none"}, "notes_on_the_results": {"notes": ["Within 1.5 eV of the Fermi level the density of states, per eV and atom and averaged over about 0.1 eV, is highest (0.97) at −1.35 eV. It stays above half of that from −2.08 to −1.12 eV, which reaches beyond those 1.5 eV. Within 1.5 eV of the Fermi level it is lowest (0.073) at −0.20 eV.", "The remaining notes are on the crystal's structure and ground state.", "Only estimates put some other structures of this formula higher, so one may still be lower. They rest partly on a stored DFT result in VASP's r²SCAN, shifted by a fit to the scale of our DFT code's r²SCAN, and partly on structures that a learned potential relaxed, and DFT didn't."]}, "run_times": {"this_property": ["Our DFT code, r²SCAN single point with density of states (6 atoms, 500 k-points, 3,240-point k-mesh for the density of states): 53 s on 4 vCPUs (AMD EPYC)."]}}